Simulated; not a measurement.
{"formula": "Li5Fe3Sn2O10", "space_group": "P-1", "property": "Mössbauer parameters", "of": {"nucleus": "119Sn"}, "method": {"name": "r²SCAN", "program": "dft", "known_error": "In our tests its isomer shifts missed 27 measured ones by 0.12 mm/s on average, and its splittings were typically a quarter off, and too large for tin(II)."}, "notes": ["The parameters are for atoms at rest. Velocities are for the γ ray of 23.87 keV. They are calculated without the U, on the structure and in the magnetic order that r²SCAN+U gave. The splitting has the sign of eQVzz, for the excited level's tabulated quadrupole moment Q of −132 mb (Stone, IAEA, INDC(NDS)-0833, 2021).", "The hyperfine field rests on the calculated magnetic order, leaves out its orbital and dipolar parts, and isn't given as a value. At Sb in Pd₂MnSb it was 15% too large (Phys. Rev. C 13, OSTI 7362589).", "The isomer shift is against CaSnO₃ or SnO₂, from the density at the nucleus by a straight line that is fitted to the measured shifts of 27 sites. How well it ranks similar crystals hasn't been tested.", "Spin–orbit coupling is left out, which can move the gradients at and beside Sn. In our tests it moved some heavy elements' by next to nothing, and Bi's in Bi₂Se₃ by over half.", "The gradients are those of the magnetic state, whose order, uneven filling of the orbitals or slight distortion can give a site a gradient or an asymmetry that the structure's symmetry forbids.", "The remaining notes are on the crystal's structure and ground state.", "In our tests on oxides, the gap in r²SCAN with a U missed measured ones by 0.5 eV on average, and was about as often too wide as too narrow.", "r²SCAN+U can choose the wrong magnetic order, or give one to a crystal that really has none."], "caution": "The crystal's structure or ground state is in some doubt; see the notes after the results.", "structure": {"cell": {"a": 5.147, "b": 5.294, "c": 7.991, "alpha": 71.97, "beta": 71.96, "gamma": 80.43}, "sites": [["Li", "1a", 0, 0, 0], ["Li", "2i", 0.4927, 0.9104, 0.7053], ["Li", "2i", 0.4959, 0.7386, 0.0859], ["Fe", "1h", 0.5, 0.5, 0.5], ["Fe", "2i", 0.0083, 0.809, 0.3912], ["Sn", "2i", 0.0069, 0.3979, 0.1982], ["O", "2i", 0.228, 0.6443, 0.9616], ["O", "2i", 0.2362, 0.0548, 0.1623], ["O", "2i", 0.239, 0.4359, 0.3612], ["O", "2i", 0.254, 0.8251, 0.5642], ["O", "2i", 0.2619, 0.2828, 0.7358]], "relaxed_in": "r²SCAN+U (U = 2.5 eV on Fe)", "starting_structure": "a calculated one from the Materials Project"}, "values": {"sites": {"Sn": {"isomer_shift_mm_per_s": 0.24, "quadrupole_splitting_mm_per_s": -0.36, "Vzz_1e21_V_per_m2": 4.29, "asymmetry": 0.25, "Vzz_axis": "at 90° to its shortest bond (to O)", "contact_hyperfine_field_T": null}}}, "ground_state": {"method": "r²SCAN+U", "program": "dft", "energy_above_hull_meV_per_atom": 25, "magnetic_order": "antiferromagnetic"}, "notes_on_the_results": {"notes": ["At Sn the calculation gives a contact hyperfine field of size 7.9 T.", "By Löwdin's projections, Sn's valence shell holds 0.84 s and 1.59 p electrons, of which the p orbital along the axis of Vzz holds 0.52 electrons, and the two across it 0.53 each on average. These counts move charge from anions to cations, so they compare only between sites with like neighbours, and to about 0.03 electron. In our tests an imbalance of under 0.2 electron followed the gradient poorly. In a few test crystals an s electron was worth about +3.6 mm/s of shift, and a p electron −0.4.", "The remaining notes are on the crystal's structure and ground state.", "The lowest calculated mixture of competing phases rests on the fitted energy of Fe, with which that metal's compounds are usually off by 0.1 eV for each of its atoms, and seldom by over 0.3. Alloys and other metal-rich compounds of Fe are left out in r²SCAN+U, and one of them might lower the mixture.", "The electrons with a U may settle in several states, and this is the lowest that a search found in this cell."]}, "run_times": {"this_property": ["r²SCAN single point, 3 runs (40 atoms, spin-polarised): from 54 s (24 k-points) to 6.7 min (120 k-points) on 16 vCPUs (Intel Xeon), summing to 12 min.", "r²SCAN single point with electric field gradients (40 atoms, 120 k-points, spin-polarised): 3.0 min on 16 vCPUs (Intel Xeon).", "Together these used 4.0 vCPU-hours."]}}